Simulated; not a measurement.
{"guest": "Cu", "face": "RhAl(110)", "about": "Cu in place of Rh, from the face inwards. That bears on whether it gathers at the face of a growing film of RhAl, or is buried in it. The face was cut from the crystal with a = 2.99 Å, with Al and Rh outermost.", "method": "Plane-wave PAW DFT in VASP 6.6.1, with its usual datasets at 450 eV. rev-vdW-DF2 made the structures, from the proposals of the learned potential PET-MAD. RPBE, BEEF-vdW and r²SCAN+rVV10 are single points on those, with all lengths scaled to each one's own lattice. The face is an ideal one, in a small cell with no other defect, and energies are electronic unless they say otherwise. The slab is Al36Rh36, 10.7 Å thick with its lowest 24 atoms held, in a cell of 0.76 nm² by 24.1 Å. Its k-mesh is 3×3 for structures and 4×4 shifted for energies, which are extrapolated from a Gaussian smearing of 0.2 eV, and have a dipole correction. The slab's runs have no spin, and each state was tested for a magnet from one start in rev-vdW-DF2. Against rev-vdW-DF2's, lengths are +1.1% in RPBE, +0.7% in BEEF-vdW, -0.5% in r²SCAN+rVV10. The guest is counted from solid Cu, and the atom that it replaces from solid Rh, which needn't be in equilibrium with this compound.", "search": "One Rh atom was replaced in each of 3 of its planes. At each site, PET-MAD relaxed 32 starts up to 1.5 Å off the site, and DFT the lowest one or two that stayed within 2.4 Å of it and left the other atoms on theirs. Any structure in which whole planes of the film had slid was set aside, even if lower, since these values are for the unfaulted film. The guest may be lower between the atoms, on top of the face, or where a neighbour has filled the site, none of which is sought here, and nor is any barrier.", "known_errors": ["Our check against measurements, mostly quoted ones, had only lone atoms in pure metals, with no halogen and only two on a lattice site. It added the interstitials' zero-point energies. For the deepest H's energy against the enthalpy of solution in the bulk, in 14 cases (H), rev-vdW-DF2 was off by a mean 0.11 eV (24% of their mean size), and by 21% in the changes between them, which met our mark. The first figure is 42% in RPBE, 52% in BEEF-vdW and 23% in r²SCAN+rVV10. For the face's state against the deepest, beside the enthalpy of segregation, in 15 cases (C, S, Si and H), rev-vdW-DF2 was off by a mean 0.29 eV (23% of their mean size), and by 56% in the changes between them, which missed our mark. The first figure is 25% in RPBE, 25% in BEEF-vdW and 30% in r²SCAN+rVV10. Those on a lattice site were off by 0.70 eV (50%) and 0.75 eV (79%), against measurements that we had marked beforehand as weak.", "In random samples, the differences between a case's states and tops moved by a mean 0.01 eV (1% of their mean size) and at most 0.10 eV, in 174 cases, with two more k-points each way in rev-vdW-DF2. Lone atoms' formation energies then moved by a mean 0.01 eV (1% of their mean size) and at most 0.14 eV, in 171 cases. The Bader charges' grid wasn't tested.", "Our DFT code, a second code with its own datasets, differed on the energies between states and tops by a mean 0.02 eV (1% of their mean size) and at most 0.14 eV, in 122 cases, and in r²SCAN+rVV10 by a mean 0.02 eV (1% of their mean size) and at most 0.15 eV, in 122 cases. It didn't repeat the formation energies.", "On lattice sites, a larger slab moved those differences in rev-vdW-DF2 by a mean 0.11 eV (13% of their mean size) and at most 0.53 eV, in 18 cases, and the formation energies by a mean 0.09 eV (5% of their mean size) and at most 0.59 eV, in 20 cases.", "Between the atoms, a larger slab moved those differences in rev-vdW-DF2 by a mean 0.08 eV (4% of their mean size) and at most 0.37 eV, in 9 cases, and the formation energies by a mean 0.05 eV (4% of their mean size) and at most 0.20 eV, in 9 cases.", "With three times the starts, on the same potential, 1 of 119 states and 1 of 15 tops were new or over 0.05 eV lower."], "sites": [{"site_under_the_outermost_atoms_Å": 0.2, "the_guest_lies": "in the site", "formation_energy_eV": {"rev-vdW-DF2": 1.08, "RPBE": 1.15, "BEEF-vdW": 1.18, "r²SCAN+rVV10": 1.19, "range": "0.11 eV, 10% of their mean size", "signs": "agree"}, "energy_over_that_at_4.3_Å_eV": {"rev-vdW-DF2": -0.9, "RPBE": -0.81, "BEEF-vdW": -0.84, "r²SCAN+rVV10": -0.95, "range": "0.14 eV, 16% of their mean size", "signs": "agree"}, "in_rev-vdW-DF2": {"move_off_the_site_Å": 0.06, "height_over_the_clean_face's_outermost_atoms_Å": -0.13, "nearest_neighbours_Å": {"Al": [2.56, 2.56, 2.63, 2.63, 2.65, 2.65], "Rh": [2.92, 2.92, 2.95, 2.95]}, "bader_charge_e": -0.67, "largest_move_of_a_film_atom_Å": 0.07, "it_and_its_neighbours_Å": "Cu 0.00 0.00 -0.13; Al 0.50 -1.42 -2.20; Al -0.50 1.42 -2.20; Al -1.52 -2.15 0.01; Al 1.52 2.15 0.01; Al 2.54 -0.72 0.01; Al -2.54 0.72 0.01; Rh 0.98 -2.76 -0.18; Rh -0.98 2.76 -0.18; Rh -1.95 -0.69 -2.23; Rh 1.95 0.69 -2.23"}}, {"site_under_the_outermost_atoms_Å": 2.3, "the_guest_lies": "in the site", "formation_energy_eV": {"rev-vdW-DF2": 1.56, "RPBE": 1.58, "BEEF-vdW": 1.64, "r²SCAN+rVV10": 1.7, "range": "0.14 eV, 9% of their mean size", "signs": "agree"}, "energy_over_that_at_4.3_Å_eV": {"rev-vdW-DF2": -0.42, "RPBE": -0.38, "BEEF-vdW": -0.38, "r²SCAN+rVV10": -0.43, "range": "0.05 eV, 12% of their mean size", "signs": "agree"}, "in_rev-vdW-DF2": {"move_off_the_site_Å": 0.06, "height_over_the_clean_face's_outermost_atoms_Å": -2.19, "nearest_neighbours_Å": {"Al": [2.61, 2.61, 2.61, 2.61, 2.61, 2.61, 2.76, 2.76], "Rh": [2.86, 2.86, 2.95, 2.95, 2.97, 2.97]}, "bader_charge_e": -0.58, "largest_move_of_a_film_atom_Å": 0.12, "it_and_its_neighbours_Å": "Cu 0.00 0.00 -2.19; Al 1.51 2.13 -2.18; Al -1.51 -2.13 -2.18; Al 0.50 -1.41 -4.33; Al -0.50 1.41 -4.33; Al 2.51 -0.71 -2.18; Al -2.51 0.71 -2.18; Al -0.50 1.42 0.12; Al 0.50 -1.43 0.12; Rh -1.95 -0.69 -0.21; Rh 1.95 0.69 -0.21; Rh -0.98 2.78 -2.26; Rh 0.98 -2.78 -2.26; Rh 1.97 0.70 -4.31; Rh -1.97 -0.70 -4.31"}}, {"site_under_the_outermost_atoms_Å": 4.3, "the_guest_lies": "in the site", "formation_energy_eV": {"rev-vdW-DF2": 1.98, "RPBE": 1.95, "BEEF-vdW": 2.02, "r²SCAN+rVV10": 2.14, "range": "0.19 eV, 9% of their mean size", "signs": "agree"}, "in_rev-vdW-DF2": {"move_off_the_site_Å": 0.03, "height_over_the_clean_face's_outermost_atoms_Å": -4.31, "nearest_neighbours_Å": {"Al": [2.6, 2.6, 2.61, 2.61, 2.62, 2.62, 2.63, 2.63], "Rh": [2.91, 2.91, 2.96, 2.96, 2.97, 2.97]}, "bader_charge_e": -0.72, "largest_move_of_a_film_atom_Å": 0.03, "it_and_its_neighbours_Å": "Cu 0.00 0.00 -4.31; Al -1.50 -2.13 -4.31; Al 1.50 2.13 -4.31; Al -2.51 0.71 -4.31; Al 2.51 -0.71 -4.31; Al 0.50 -1.41 -6.45; Al -0.50 1.41 -6.45; Al -0.50 1.42 -2.16; Al 0.50 -1.43 -2.16; Rh 1.97 0.70 -2.28; Rh -1.97 -0.70 -2.28; Rh -0.99 2.79 -4.34; Rh 0.99 -2.79 -4.34; Rh 1.97 0.70 -6.42; Rh -1.97 -0.70 -6.42"}}], "run_times": ["rev-vdW-DF2 single points on a crystal at several volumes in VASP, 3 runs (1 to 2 atoms): 361 to 419 s each on 16 vCPUs (AMD EPYC).", "RPBE single points on a crystal at several volumes in VASP, 3 runs (1 to 2 atoms): 24 to 28 s each on 16 vCPUs (AMD EPYC, Intel Xeon).", "BEEF-vdW single points on a crystal at several volumes in VASP, 3 runs (1 to 2 atoms): 242 to 402 s each on 16 vCPUs (AMD EPYC, Intel Xeon).", "r²SCAN+rVV10 single points on a crystal at several volumes in VASP, 3 runs (1 to 2 atoms): 81 to 111 s each on 16 vCPUs (AMD EPYC).", "a search with the learned potential PET-MAD, 4 runs (72 atoms): 41 to 47 s each on 16 vCPUs (AMD EPYC, Intel Xeon).", "rev-vdW-DF2 relaxation of a slab in VASP, with the learned potential PET-MAD choosing the steps, 5 runs (72 atoms): 776 to 1,335 s each on 16 vCPUs (AMD EPYC, Intel Xeon).", "rev-vdW-DF2 single point on a slab in VASP, with Bader's charges by critic2, 4 runs (72 atoms): 408 to 922 s each on 16 vCPUs (AMD EPYC, Intel Xeon).", "RPBE, BEEF-vdW and r²SCAN+rVV10 single points on a slab in VASP, 4 runs (72 atoms): 2,763 to 6,246 s each on 16 vCPUs (AMD EPYC).", "rev-vdW-DF2 test for spin in VASP, 4 runs (72 atoms): 6,857 to 9,857 s each on 16 vCPUs (AMD EPYC, Intel Xeon)."]}